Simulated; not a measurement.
{"formula": "CsLaSeS", "space_group": "R3m", "property": "refractive index and optical absorption", "method": {"name": "r²SCAN+rVV10 by independent particles, moved to HSE06's gap, without excitons, local fields, phonons or spin–orbit coupling", "program": "dft", "known_error": "In our tests on 54 crystals with direct gaps over 1.2 eV, it missed the refractive index measured below the gap by 3% on average, while Abbe numbers were about a quarter too high, and absorption near the edge was often only half the measured."}, "notes": ["r²SCAN+rVV10 misplaces the f levels of La, so the transitions from or to them are unreliable.", "The onsets share the error of HSE06's gap. In our tests on 150 semiconductors to which it gave 1 to 4 eV, HSE06 missed the measured gap by 0.3 eV on average, and was up to about 1 eV too narrow in ionic ones.", "Coordinates of k are in the reciprocal axes of the conventional cell.", "The remaining notes are on the crystal's structure and ground state.", "The gap in r²SCAN+rVV10 is typically 20 to 30% too narrow, by our tests."], "caution": "Some of these results are doubtful; see the notes after them.", "structure": {"cell": {"a": 4.38, "c": 24.534}, "sites": [["Cs", "3a", 0, 0, 0], ["La", "3a", 0, 0, 0.4954], ["Se", "3a", 0, 0, 0.2296], ["S", "3a", 0, 0, 0.7688]], "relaxed_in": "r²SCAN+rVV10", "starting_structure": "a calculated one from the Open Quantum Materials Database"}, "values": {"refractive_index_at_long_wavelengths": 2.18, "electronic_permittivity": 4.77, "refractive_index_at_589_nm": 2.3, "refractive_index_at_589_nm_by_polarisation": {"across c": 2.34, "along c": 2.23}, "birefringence_at_long_wavelengths": 0.08, "birefringence_at_589_nm": 0.105, "abbe_number": 13, "onset_of_direct_absorption_at_1_per_μm_eV": 3.35, "onset_above_band_gap_eV": 0.32, "onset_of_direct_absorption_at_10_per_μm_eV": 3.52, "direct_absorption_at_589_nm_per_μm": 0, "efficiency_of_an_ideal_solar_cell_0.5_μm_thick_by_direct_absorption_percent": 1.7}, "ground_state": {"method": "r²SCAN+rVV10", "program": "dft", "energy_above_hull_meV_per_atom": 5, "magnetic_order": "none"}, "notes_on_the_results": {"notes": ["Every transition is moved up by 0.55 eV, which makes the least direct gap 3.35 eV, as in HSE06. The band gap in HSE06 is 3.03 eV, and without phonons nothing is absorbed between the two.", "The transition across r²SCAN+rVV10's least direct gap, at the zone-boundary point k = (0, 0.5, 1), is allowed: its Kane energy 2|p|²/m is 1.11 eV, as a mean over polarisations (1.7 across c and 0.00 along c). Another strong transition lies only 0.04 eV higher, and isn't counted.", "The polarisations' onsets lie close together: their spread, from where one reaches 1 per μm to where all do, is 0.03 eV.", "Up to 10 eV, the mean ε₂, smoothed by 0.1 eV, has peaks of 4.2 at 4.2 eV, 6.2 at 4.8 eV and 8.9 at 7.4 eV.", "Sunlight (AM1.5G) offers 1.7 mA/cm² above the band gap of 3.03 eV, of which a film 500 nm thick on a mirror, with no reflection at its front, absorbs 0.7 by direct transitions. With only the radiative loss of a perfect absorber with that gap, a film's efficiency would be 1.7%. With so indirect a gap a real film also absorbs with a phonon's help, as silicon does, and could be far more efficient.", "Spin–orbit coupling, which is left out, narrows the least direct gap by 0.13 eV, and may move the onsets by as much."]}, "run_times": {"this_property": ["HSE06 single point with band energies (4 atoms, 81 k-points, bands at 4 k-points): 30 s on 16 vCPUs (Intel Xeon).", "r²SCAN+rVV10 single point with independent-particle optics (4 atoms, 196 k-points, 57 bands, k·p interpolation between the k-points): 43 s on 4 vCPUs (Intel Xeon).", "r²SCAN+rVV10 single point with independent-particle optics (4 atoms, 196 k-points, 1 k-point for the optics, 23 empty bands): 25 s on 4 vCPUs (Intel Xeon).", "Together these used 13 vCPU-minutes."]}}